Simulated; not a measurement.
{"formula": "Ca2MgPt2Sn3", "space_group": "Cm", "property": "optical response and colour of a metal", "method": {"name": "r²SCAN", "program": "dft", "known_error": "In our tests on 21 metals, its reflectance near 633 nm missed the measured one by 4 percentage points in the median, but by 19 to 28 in copper, TiN and AuAl₂, and in an earlier test by 38 in VN."}, "notes": ["The spectrum is that of independent particles, without local fields or spin–orbit coupling. The free electrons' damping isn't calculated, but taken as 0.1 eV. The transitions between bands are smeared by 0.1 eV, and their lifetimes, which would smooth peaks and dips, are left out.", "A reflectance is a flat surface's at normal incidence, and the colour is that of its mirror reflection in daylight. They and ε are means over polarisations. The film is free-standing and has that mean ε, and the sunlight is AM1.5G. The sphere is far smaller than the wavelength, and a value for a range is a mean over photon energy.", "The lowest plasmon is taken as the first energy at which ε₁ rises through zero with an ε₂ under 2, or under 5 if that zero is sharp. The strongest peak of energy loss can lie far higher. Over 8 eV ε₁ often grazes zero, so the plasmon can be many eV wide, and another zero could have counted. Its energy hasn't been tested against measurement."], "values": {"unscreened_plasma_energy_of_free_electrons_eV": 3.9, "least_unscreened_plasma_energy_over_polarisations_eV": 3.45, "polarisation_of_plasmon_and_onset": "in the direction in which the crystal conducts best", "lowest_plasmon_eV": 12.88, "interband_onset_eV": null, "reflectance_percent": {"450 nm": 52, "550 nm": 50, "633 nm": 53, "650 nm": 54}, "permittivity_at_633_nm": {"ε1": -0.76, "ε2": 18}, "interband_ε2": {"0.5 eV": 41, "0.75 eV": 33, "1 eV": 28, "1.25 eV": 20, "1.5 eV": 19, "2 eV": 17, "3 eV": 13, "5 eV": 6.5}, "plasmonic_quality_−ε1/ε2_at_633_nm": 0.04, "colour_CIELAB": {"L*": 76, "a*": 2, "b*": -1, "C*": 2}, "sunlight_absorbed_by_an_opaque_piece_percent": 45, "daylight_through_a_10_nm_film_percent": 27, "width_of_hyperbolic_range_eV": 0.0, "absorption_of_a_small_sphere_in_water_um2_per_um3": {"400 to 700 nm": 16, "700 to 1350 nm": 6.4}, "mean_interband_ε2_from_800_to_2500_nm": 27}, "structure": {"cell": {"a": 10.783, "b": 4.403, "c": 7.581, "beta": 90.96}, "sites": [["Ca", "2a", 0, 0, 0], ["Ca", "2a", 0.1351, 0, 0.4961], ["Mg", "2a", 0.4111, 0, 0.2998], ["Pt", "2a", 0.2819, 0, 0.9885], ["Pt", "2a", 0.8567, 0, 0.5016], ["Sn", "2a", 0.4291, 0, 0.6949], ["Sn", "2a", 0.7085, 0, 0.794], ["Sn", "2a", 0.7131, 0, 0.2002]], "relaxed_in": "r²SCAN", "starting_structure": "a calculated one from the Open Quantum Materials Database"}, "ground_state": {"method": "r²SCAN", "program": "dft", "energy_above_hull_meV_per_atom": 12, "magnetic_order": "none"}, "notes_on_the_results": {"notes": ["The free electrons' plasma energy is 3.90 eV (4.6 along b, 3.6 nearly perpendicular to the ab plane and 3.4 at 9° from a). The plasmon is given for light polarised in the direction in which the crystal conducts best. That polarisation's ε₁ first rises through zero at 1.54 eV, but with an ε₂ of 17 that is too damped to count as a plasmon. The lowest zero that is sharp, or has little loss, is the plasmon at 12.88 eV.", "For light polarised in the direction in which the crystal conducts best, the ε₂ of the transitions between bands is already over 1 at 0.3 eV, the lowest energy that is looked at, so no onset is given. A clear window, in which it stays under 1 just above the plasmon, is looked for only where the plasmon lies under 5 eV.", "At 633 nm, by axis, ε is −4.4 + 20i at 21° from c, −0.19 + 14i along b and 2.3 + 20i at 21° from a. Depending on the polarisation, the reflectance runs from 48 to 58%, a contrast of 10 points.", "The absorption of a small sphere of it in water has no strong, clear peak between 0.5 and 5 eV, but rises to 69 μm² per μm³ by 5 eV. The sphere's plasmon needs ε₁ near −3.5 and a small ε₂.", "From 1.76 eV to 3.00 eV, ε₁ is negative for one polarisation and positive for another, and that is the widest of several such stretches. But to count as hyperbolic it has to be larger in size than ε₂ in both, and no such range is 0.05 eV wide. Within that stretch it comes nearest at 2.60 eV, where ε is −4.4 + 18i at 36° from a and 2.5 + 14i along b."]}, "run_times": {"this_property": ["r²SCAN single point with independent-particle optics (8 atoms, 320 k-points, 80-point k-mesh for the optics, 126 bands, k·p interpolation between the k-points): 2.1 min on 4 vCPUs (AMD EPYC)."]}}